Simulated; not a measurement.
{"formula": "ZrIrAl5", "space_group": "P4/mmm", "property": "optical response and colour of a metal", "method": {"name": "r²SCAN", "program": "dft", "known_error": "In our tests on 21 metals, its reflectance near 633 nm missed the measured one by 4 percentage points in the median, but by 19 to 28 in copper, TiN and AuAl₂, and in an earlier test by 38 in VN."}, "notes": ["The spectrum is that of independent particles, without local fields or spin–orbit coupling. The free electrons' damping isn't calculated, but taken as 0.1 eV. The transitions between bands are smeared by 0.1 eV, and their lifetimes, which would smooth peaks and dips, are left out.", "A reflectance is a flat surface's at normal incidence, and the colour is that of its mirror reflection in daylight. They and ε are means over polarisations. The film is free-standing and has that mean ε, and the sunlight is AM1.5G. The sphere is far smaller than the wavelength, and a value for a range is a mean over photon energy.", "The lowest plasmon is taken as the first energy at which ε₁ rises through zero with an ε₂ under 2, or under 5 if that zero is sharp. The strongest peak of energy loss can lie far higher. Over 8 eV ε₁ often grazes zero, so the plasmon can be many eV wide, and another zero could have counted. Its energy hasn't been tested against measurement."], "structure": {"cell": {"a": 4.194, "c": 6.761}, "sites": [["Zr", "1a", 0, 0, 0], ["Ir", "1b", 0, 0, 0.5], ["Al", "1c", 0.5, 0.5, 0], ["Al", "4i", 0, 0.5, 0.2986]], "relaxed_in": "r²SCAN", "starting_structure": "a calculated one from the Alexandria database"}, "values": {"unscreened_plasma_energy_of_free_electrons_eV": 5.32, "least_unscreened_plasma_energy_over_polarisations_eV": 4.36, "polarisation_of_plasmon_and_onset": "across c", "lowest_plasmon_eV": 17.07, "interband_onset_eV": null, "reflectance_percent": {"450 nm": 49, "550 nm": 48, "633 nm": 51, "650 nm": 51}, "permittivity_at_633_nm": {"ε1": 1.7, "ε2": 18}, "interband_ε2": {"0.5 eV": 18, "0.75 eV": 24, "1 eV": 19, "1.25 eV": 19, "1.5 eV": 16, "2 eV": 17, "3 eV": 13, "5 eV": 10}, "colour_CIELAB": {"L*": 75, "a*": 2, "b*": 1, "C*": 3}, "sunlight_absorbed_by_an_opaque_piece_percent": 45, "daylight_through_a_10_nm_film_percent": 28, "width_of_hyperbolic_range_eV": 0.0, "absorption_of_a_small_sphere_in_water_um2_per_um3": {"400 to 700 nm": 16, "700 to 1350 nm": 7.0}, "mean_interband_ε2_from_800_to_2500_nm": 20}, "ground_state": {"method": "r²SCAN", "program": "dft", "energy_above_hull_meV_per_atom": 20, "magnetic_order": "none"}, "notes_on_the_results": {"notes": ["The free electrons' plasma energy is 5.32 eV (5.7 across c and 4.4 along c). The plasmon is given for light polarised across c, where the crystal conducts best. That polarisation's ε₁ first rises through zero at 2.40 eV, but with an ε₂ of 14 that is too damped to count as a plasmon. The lowest zero that is sharp, or has little loss, is the plasmon at 17.07 eV.", "Up to 8 eV, the mean ε₂ of the transitions between bands has local peaks of 25 at 0.8 eV and 13 at 4.5 eV. For light polarised across c, the ε₂ of the transitions between bands is already over 1 at 0.3 eV, the lowest energy that is looked at, so no onset is given. A clear window, in which it stays under 1 just above the plasmon, is looked for only where the plasmon lies under 5 eV.", "At 633 nm, by axis, ε is −1.0 + 18i across c and 7.3 + 19i along c. Depending on the polarisation, it reflects 53% across c and 48% along c, a contrast of 5 points.", "The absorption of a small sphere of it in water has no strong, clear peak between 0.5 and 5 eV, but rises to 52 μm² per μm³ by 5 eV. The sphere's plasmon needs ε₁ near −3.5 and a small ε₂.", "From 2.88 eV to 4.21 eV, ε₁ is negative for one polarisation and positive for another, and that is the widest of several such stretches. But to count as hyperbolic it has to be larger in size than ε₂ in both, and no such range is 0.05 eV wide. Within that stretch it comes nearest at 3.68 eV, where ε is 2.9 + 10i across c and −1.6 + 12i along c."]}, "run_times": {"this_property": ["r²SCAN single point with independent-particle optics (7 atoms, 512 k-points, 69 bands, k·p interpolation between the k-points): 49 s on 4 vCPUs (AMD EPYC)."]}}